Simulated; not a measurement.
{"series": "A free film of ZrO2 with faces that come from the fluorite cube's {110}, 8 layers of cations thick, at +1.5% biaxial strain, bare", "what_changes": "the phase and its face", "about": "These values are gathered from the members' own records, and the series may have further members that aren't given here. A pair of members is compared in the methods that have both. The methods disagree on it if two put it in opposite orders, each by more than any stated margin, and it's otherwise too close to tell if one is within that margin. Signs are counted likewise. A percentage is null where the mean size is within the margin. Agreement between methods doesn't show that they're right.", "quantities": [{"quantity": "the mean surface energy of its two faces, in J/m²", "methods_and_checks": ["Single points, in VASP unless another code is named, on r²SCAN+rVV10 structures that the learned potential PET-MAD searched, at 0 K with static nuclei. One-shot HSE06 is HSE06's energy and levels on r²SCAN+rVV10's orbitals, without self-consistency. r²SCAN+rVV10's bare surface energies, as means over Wulff shapes, against 17 measured on oxides, nearly all by calorimetry on powders: 28% off on average (our mark is 25%), and 7 are too large in size; the changes between them are 79% off (mark 50%), and 37 of 49 go the right way. This missed our marks. The measurements disagree too: monoclinic ZrO2 has 3.45 J/m² by its heat of solution (Radha et al., 2009), and 1.93 by that of adsorbing water (Drazin and Castro, 2015). r²SCAN+rVV10's shifts of the outer atoms, against 18 from diffraction on TiO2, Al2O3, MgO and ZnO: 64% off on average (our mark is 40%), and 12 are too large in size; 16 of 18 have the right sign. This missed our marks. A search with twice the effort, from another seed, found a lower form, by over 0.02 J/m², in 0 of 40 bare films that keep their phase. The largest gain was 0.00 J/m², or 0% of their mean surface energy. The records give the forms so found, but a film with no such start may have missed as much."], "members": [{"member": "monoclinic (P2₁/c), (-101)", "r²SCAN+rVV10": 1.572, "r²SCAN": 1.386, "PBEsol": 1.262, "LDA": 1.424, "one-shot HSE06": 1.286, "HSE06": 1.286}, {"member": "monoclinic (P2₁/c), (011)", "r²SCAN+rVV10": 1.742, "r²SCAN": 1.532, "PBEsol": 1.431, "LDA": 1.617, "one-shot HSE06": 1.418, "HSE06": 1.419, "PBEsol in Quantum ESPRESSO": 1.443}, {"member": "monoclinic (P2₁/c), (110)", "r²SCAN+rVV10": 1.653, "r²SCAN": 1.443, "PBEsol": 1.33, "LDA": 1.52, "one-shot HSE06": 1.334, "HSE06": 1.332}, {"member": "polar orthorhombic (Pca2₁), (011)", "note": "It has left its phase, as it was cut."}, {"member": "polar orthorhombic (Pca2₁), (101)", "note": "A film that we count as having left this phase is 0.24 J/m² lower in r²SCAN+rVV10. Its faces have over 11 μC/cm² of uncancelled charge. Any faces with which it leaves its phase are passed over, so its faces needn't be those that it has at other thicknesses."}, {"member": "polar orthorhombic (Pca2₁), (110)", "r²SCAN+rVV10": 1.806, "r²SCAN": 1.583, "PBEsol": 1.458, "LDA": 1.646, "one-shot HSE06": 1.463, "HSE06": 1.461}, {"member": "tetragonal (P4₂/nmc), (100)", "note": "A film that we count as having left this phase is 0.36 J/m² lower in r²SCAN+rVV10. Any faces with which it leaves its phase are passed over, so its faces needn't be those that it has at other thicknesses.", "r²SCAN+rVV10": 1.929, "r²SCAN": 1.69, "PBEsol": 1.593, "LDA": 1.854, "one-shot HSE06": 1.596, "HSE06": 1.593}, {"member": "tetragonal (P4₂/nmc), (112)", "note": "A film that we count as having left this phase is 0.21 J/m² lower in r²SCAN+rVV10. Any faces with which it leaves its phase are passed over, so its faces needn't be those that it has at other thicknesses.", "r²SCAN+rVV10": 1.933, "r²SCAN": 1.687, "PBEsol": 1.572, "LDA": 1.82, "one-shot HSE06": 1.543, "HSE06": 1.544}], "agreement": {"margin": 0.02, "all methods": {"on_each_member's_sign": {"agree": 6, "disagree": 0}, "on_each_pair's_order": {"agree": 14, "disagree": 0, "too_close_to_tell": 1}}, "r²SCAN against r²SCAN+rVV10": {"on_each_member's_sign": {"agree": 6, "disagree": 0}, "on_each_pair's_order": {"agree": 14, "disagree": 0, "too_close_to_tell": 1}, "mean_difference": -0.219, "mean_absolute_difference_as_percent_of_the_mean_size": 12.4, "mean_absolute_difference_in_changes_between_members_as_percent_of_their_mean_size": 14.8}, "PBEsol against r²SCAN+rVV10": {"on_each_member's_sign": {"agree": 6, "disagree": 0}, "on_each_pair's_order": {"agree": 14, "disagree": 0, "too_close_to_tell": 1}, "mean_difference": -0.332, "mean_absolute_difference_as_percent_of_the_mean_size": 18.7, "mean_absolute_difference_in_changes_between_members_as_percent_of_their_mean_size": 14.1}, "LDA against r²SCAN+rVV10": {"on_each_member's_sign": {"agree": 6, "disagree": 0}, "on_each_pair's_order": {"agree": 14, "disagree": 0, "too_close_to_tell": 1}, "mean_difference": -0.126, "mean_absolute_difference_as_percent_of_the_mean_size": 7.1, "mean_absolute_difference_in_changes_between_members_as_percent_of_their_mean_size": 19.9}, "one-shot HSE06 against r²SCAN+rVV10": {"on_each_member's_sign": {"agree": 6, "disagree": 0}, "on_each_pair's_order": {"agree": 14, "disagree": 0, "too_close_to_tell": 1}, "mean_difference": -0.333, "mean_absolute_difference_as_percent_of_the_mean_size": 18.8, "mean_absolute_difference_in_changes_between_members_as_percent_of_their_mean_size": 22.3}, "HSE06 against r²SCAN+rVV10": {"on_each_member's_sign": {"agree": 6, "disagree": 0}, "on_each_pair's_order": {"agree": 14, "disagree": 0, "too_close_to_tell": 1}, "mean_difference": -0.333, "mean_absolute_difference_as_percent_of_the_mean_size": 18.8, "mean_absolute_difference_in_changes_between_members_as_percent_of_their_mean_size": 22.2}}}, {"quantity": "the film's energy over the compound's usual crystal, in meV per cation", "methods_and_checks": ["Single points, in VASP unless another code is named, on r²SCAN+rVV10 structures that the learned potential PET-MAD searched, at 0 K with static nuclei. One-shot HSE06 is HSE06's energy and levels on r²SCAN+rVV10's orbitals, without self-consistency. r²SCAN+rVV10's bare surface energies, as means over Wulff shapes, against 17 measured on oxides, nearly all by calorimetry on powders: 28% off on average (our mark is 25%), and 7 are too large in size; the changes between them are 79% off (mark 50%), and 37 of 49 go the right way. This missed our marks. The measurements disagree too: monoclinic ZrO2 has 3.45 J/m² by its heat of solution (Radha et al., 2009), and 1.93 by that of adsorbing water (Drazin and Castro, 2015). r²SCAN+rVV10's shifts of the outer atoms, against 18 from diffraction on TiO2, Al2O3, MgO and ZnO: 64% off on average (our mark is 40%), and 12 are too large in size; 16 of 18 have the right sign. This missed our marks. A search with twice the effort, from another seed, found a lower form, by over 0.02 J/m², in 0 of 40 bare films that keep their phase. The largest gain was 0.00 J/m², or 0% of their mean surface energy. The records give the forms so found, but a film with no such start may have missed as much."], "members": [{"member": "monoclinic (P2₁/c), (-101)", "r²SCAN+rVV10": 464.3, "r²SCAN": 409.1, "PBEsol": 384.5, "LDA": 446.3, "one-shot HSE06": 391.6, "HSE06": 391.5}, {"member": "monoclinic (P2₁/c), (011)", "r²SCAN+rVV10": 544.9, "r²SCAN": 474.5, "PBEsol": 452.9, "LDA": 524.6, "one-shot HSE06": 443.8, "HSE06": 443.7}, {"member": "monoclinic (P2₁/c), (110)", "r²SCAN+rVV10": 527.5, "r²SCAN": 455.3, "PBEsol": 430.6, "LDA": 506.0, "one-shot HSE06": 427.0, "HSE06": 426.2}, {"member": "polar orthorhombic (Pca2₁), (011)", "note": "It has left its phase, as it was cut.", "r²SCAN+rVV10": 530.8, "r²SCAN": 460.4, "PBEsol": 438.1, "LDA": 517.4, "one-shot HSE06": 440.1, "HSE06": 438.5}, {"member": "polar orthorhombic (Pca2₁), (101)", "note": "A film that we count as having left this phase is 0.24 J/m² lower in r²SCAN+rVV10. Its faces have over 11 μC/cm² of uncancelled charge. Any faces with which it leaves its phase are passed over, so its faces needn't be those that it has at other thicknesses.", "r²SCAN+rVV10": 666.4, "r²SCAN": 607.8, "PBEsol": 577.8, "LDA": 643.3, "one-shot HSE06": 588.6, "HSE06": 588.0}, {"member": "polar orthorhombic (Pca2₁), (110)", "r²SCAN+rVV10": 593.2, "r²SCAN": 535.2, "PBEsol": 512.4, "LDA": 575.7, "one-shot HSE06": 520.4, "HSE06": 520.0}, {"member": "tetragonal (P4₂/nmc), (100)", "note": "A film that we count as having left this phase is 0.36 J/m² lower in r²SCAN+rVV10. Any faces with which it leaves its phase are passed over, so its faces needn't be those that it has at other thicknesses.", "r²SCAN+rVV10": 654.5, "r²SCAN": 595.4, "PBEsol": 576.9, "LDA": 650.4, "one-shot HSE06": 591.5, "HSE06": 589.9}, {"member": "tetragonal (P4₂/nmc), (112)", "note": "A film that we count as having left this phase is 0.21 J/m² lower in r²SCAN+rVV10. Any faces with which it leaves its phase are passed over, so its faces needn't be those that it has at other thicknesses.", "r²SCAN+rVV10": 649.0, "r²SCAN": 590.4, "PBEsol": 563.1, "LDA": 627.3, "one-shot HSE06": 571.1, "HSE06": 570.1}], "agreement": {"margin": 3.0, "all methods": {"on_each_member's_sign": {"agree": 8, "disagree": 0}, "on_each_pair's_order": {"agree": 27, "disagree": 1}}, "r²SCAN against r²SCAN+rVV10": {"on_each_member's_sign": {"agree": 8, "disagree": 0}, "on_each_pair's_order": {"agree": 28, "disagree": 0}, "mean_difference": -62.8, "mean_absolute_difference_as_percent_of_the_mean_size": 10.9, "mean_absolute_difference_in_changes_between_members_as_percent_of_their_mean_size": 8.8}, "PBEsol against r²SCAN+rVV10": {"on_each_member's_sign": {"agree": 8, "disagree": 0}, "on_each_pair's_order": {"agree": 27, "disagree": 0, "too_close_to_tell": 1}, "mean_difference": -86.8, "mean_absolute_difference_as_percent_of_the_mean_size": 15.0, "mean_absolute_difference_in_changes_between_members_as_percent_of_their_mean_size": 9.6}, "LDA against r²SCAN+rVV10": {"on_each_member's_sign": {"agree": 8, "disagree": 0}, "on_each_pair's_order": {"agree": 27, "disagree": 1}, "mean_difference": -17.5, "mean_absolute_difference_as_percent_of_the_mean_size": 3.0, "mean_absolute_difference_in_changes_between_members_as_percent_of_their_mean_size": 7.7}, "one-shot HSE06 against r²SCAN+rVV10": {"on_each_member's_sign": {"agree": 8, "disagree": 0}, "on_each_pair's_order": {"agree": 27, "disagree": 0, "too_close_to_tell": 1}, "mean_difference": -82.1, "mean_absolute_difference_as_percent_of_the_mean_size": 14.2, "mean_absolute_difference_in_changes_between_members_as_percent_of_their_mean_size": 18.7}, "HSE06 against r²SCAN+rVV10": {"on_each_member's_sign": {"agree": 8, "disagree": 0}, "on_each_pair's_order": {"agree": 27, "disagree": 0, "too_close_to_tell": 1}, "mean_difference": -82.8, "mean_absolute_difference_as_percent_of_the_mean_size": 14.3, "mean_absolute_difference_in_changes_between_members_as_percent_of_their_mean_size": 18.6}}}, {"quantity": "the film's gap, in eV", "methods_and_checks": ["Single points, in VASP unless another code is named, on r²SCAN+rVV10 structures that the learned potential PET-MAD searched, at 0 K with static nuclei. One-shot HSE06 is HSE06's energy and levels on r²SCAN+rVV10's orbitals, without self-consistency. The crystals' ionisation energies in HSE06, one-shot or self-consistent, against 9 from photoemission on oxides and GaN: 7% off on average (our mark is 10%), and 3 are too large in size; the changes between them are 71% off (mark 50%), and 24 of 27 go the right way. This missed our marks. A search with twice the effort, from another seed, found a lower form, by over 0.02 J/m², in 0 of 40 bare films that keep their phase. The largest gain was 0.00 J/m², or 0% of their mean surface energy. The records give the forms so found, but a film with no such start may have missed as much. One-shot gaps are wider than self-consistent ones by 10% in TiO2, 32% in CeO2, and within 5% of them in our other compounds that had both."], "members": [{"member": "monoclinic (P2₁/c), (-101)", "r²SCAN+rVV10": 4.38, "one-shot HSE06": 5.59, "HSE06": 5.48}, {"member": "monoclinic (P2₁/c), (011)", "r²SCAN+rVV10": 4.07, "one-shot HSE06": 5.23, "HSE06": 5.11}, {"member": "monoclinic (P2₁/c), (110)", "r²SCAN+rVV10": 4.21, "one-shot HSE06": 5.34, "HSE06": 5.19}, {"member": "polar orthorhombic (Pca2₁), (011)", "note": "It has left its phase, as it was cut.", "r²SCAN+rVV10": 4.23, "one-shot HSE06": 5.42, "HSE06": 5.31}, {"member": "polar orthorhombic (Pca2₁), (101)", "note": "A film that we count as having left this phase is 0.24 J/m² lower in r²SCAN+rVV10. Its faces have over 11 μC/cm² of uncancelled charge. Any faces with which it leaves its phase are passed over, so its faces needn't be those that it has at other thicknesses.", "r²SCAN+rVV10": 2.9, "one-shot HSE06": 4.09, "HSE06": 3.88}, {"member": "polar orthorhombic (Pca2₁), (110)", "r²SCAN+rVV10": 4.07, "one-shot HSE06": 5.26, "HSE06": 5.15}, {"member": "tetragonal (P4₂/nmc), (100)", "note": "A film that we count as having left this phase is 0.36 J/m² lower in r²SCAN+rVV10. Any faces with which it leaves its phase are passed over, so its faces needn't be those that it has at other thicknesses.", "r²SCAN+rVV10": 3.71, "one-shot HSE06": 4.91, "HSE06": 4.8}, {"member": "tetragonal (P4₂/nmc), (112)", "note": "A film that we count as having left this phase is 0.21 J/m² lower in r²SCAN+rVV10. Any faces with which it leaves its phase are passed over, so its faces needn't be those that it has at other thicknesses.", "r²SCAN+rVV10": 3.91, "one-shot HSE06": 5.12, "HSE06": 5.0}], "agreement": {"margin": 0.05, "all methods": {"on_each_member's_sign": {"agree": 8, "disagree": 0}, "on_each_pair's_order": {"agree": 25, "disagree": 0, "too_close_to_tell": 3}}, "one-shot HSE06 against r²SCAN+rVV10": {"on_each_member's_sign": {"agree": 8, "disagree": 0}, "on_each_pair's_order": {"agree": 26, "disagree": 0, "too_close_to_tell": 2}, "mean_difference": 1.18, "mean_absolute_difference_as_percent_of_the_mean_size": 30.1, "mean_absolute_difference_in_changes_between_members_as_percent_of_their_mean_size": 6.1}, "HSE06 against r²SCAN+rVV10": {"on_each_member's_sign": {"agree": 8, "disagree": 0}, "on_each_pair's_order": {"agree": 25, "disagree": 0, "too_close_to_tell": 3}, "mean_difference": 1.05, "mean_absolute_difference_as_percent_of_the_mean_size": 26.8, "mean_absolute_difference_in_changes_between_members_as_percent_of_their_mean_size": 11.1}}}, {"quantity": "the crystal's ionisation energy through the film's faces, as their mean, in eV", "methods_and_checks": ["Single points, in VASP unless another code is named, on r²SCAN+rVV10 structures that the learned potential PET-MAD searched, at 0 K with static nuclei. One-shot HSE06 is HSE06's energy and levels on r²SCAN+rVV10's orbitals, without self-consistency. The crystals' ionisation energies in HSE06, one-shot or self-consistent, against 9 from photoemission on oxides and GaN: 7% off on average (our mark is 10%), and 3 are too large in size; the changes between them are 71% off (mark 50%), and 24 of 27 go the right way. This missed our marks. A search with twice the effort, from another seed, found a lower form, by over 0.02 J/m², in 0 of 40 bare films that keep their phase. The largest gain was 0.00 J/m², or 0% of their mean surface energy. The records give the forms so found, but a film with no such start may have missed as much. One-shot gaps are wider than self-consistent ones by 10% in TiO2, 32% in CeO2, and within 5% of them in our other compounds that had both."], "members": [{"member": "monoclinic (P2₁/c), (-101)", "r²SCAN+rVV10": 6.61, "one-shot HSE06": 7.34, "HSE06": 7.26}, {"member": "monoclinic (P2₁/c), (011)", "r²SCAN+rVV10": 6.17, "one-shot HSE06": 6.89, "HSE06": 6.81}, {"member": "monoclinic (P2₁/c), (110)", "r²SCAN+rVV10": 6.06, "one-shot HSE06": 6.79, "HSE06": 6.7}, {"member": "polar orthorhombic (Pca2₁), (011)", "note": "It has left its phase, as it was cut."}, {"member": "polar orthorhombic (Pca2₁), (101)", "note": "A film that we count as having left this phase is 0.24 J/m² lower in r²SCAN+rVV10. Its faces have over 11 μC/cm² of uncancelled charge. Any faces with which it leaves its phase are passed over, so its faces needn't be those that it has at other thicknesses."}, {"member": "polar orthorhombic (Pca2₁), (110)", "r²SCAN+rVV10": 6.11, "one-shot HSE06": 6.85, "HSE06": 6.77}, {"member": "tetragonal (P4₂/nmc), (100)", "note": "A film that we count as having left this phase is 0.36 J/m² lower in r²SCAN+rVV10. Any faces with which it leaves its phase are passed over, so its faces needn't be those that it has at other thicknesses.", "r²SCAN+rVV10": 7.0, "one-shot HSE06": 7.7, "HSE06": 7.66}, {"member": "tetragonal (P4₂/nmc), (112)", "note": "A film that we count as having left this phase is 0.21 J/m² lower in r²SCAN+rVV10. Any faces with which it leaves its phase are passed over, so its faces needn't be those that it has at other thicknesses.", "r²SCAN+rVV10": 7.01, "one-shot HSE06": 7.74, "HSE06": 7.73}], "agreement": {"margin": 0.05, "all methods": {"on_each_member's_sign": {"agree": 6, "disagree": 0}, "on_each_pair's_order": {"agree": 12, "disagree": 0, "too_close_to_tell": 3}}, "one-shot HSE06 against r²SCAN+rVV10": {"on_each_member's_sign": {"agree": 6, "disagree": 0}, "on_each_pair's_order": {"agree": 12, "disagree": 0, "too_close_to_tell": 3}, "mean_difference": 0.725, "mean_absolute_difference_as_percent_of_the_mean_size": 11.2, "mean_absolute_difference_in_changes_between_members_as_percent_of_their_mean_size": 2.9}, "HSE06 against r²SCAN+rVV10": {"on_each_member's_sign": {"agree": 6, "disagree": 0}, "on_each_pair's_order": {"agree": 12, "disagree": 0, "too_close_to_tell": 3}, "mean_difference": 0.662, "mean_absolute_difference_as_percent_of_the_mean_size": 10.2, "mean_absolute_difference_in_changes_between_members_as_percent_of_their_mean_size": 6.0}}}, {"quantity": "the mean surface stress, in N/m", "methods_and_checks": ["Single points, in VASP unless another code is named, on r²SCAN+rVV10 structures that the learned potential PET-MAD searched, at 0 K with static nuclei. One-shot HSE06 is HSE06's energy and levels on r²SCAN+rVV10's orbitals, without self-consistency. It hasn't been checked against measurements. A search with twice the effort, from another seed, found a lower form, by over 0.02 J/m², in 0 of 40 bare films that keep their phase. The largest gain was 0.00 J/m², or 0% of their mean surface energy. The records give the forms so found, but a film with no such start may have missed as much."], "members": [{"member": "monoclinic (P2₁/c), (-101)", "r²SCAN+rVV10": -1.39}, {"member": "monoclinic (P2₁/c), (011)", "r²SCAN+rVV10": -0.65}, {"member": "monoclinic (P2₁/c), (110)", "r²SCAN+rVV10": -0.01}, {"member": "polar orthorhombic (Pca2₁), (011)", "note": "It has left its phase, as it was cut."}, {"member": "polar orthorhombic (Pca2₁), (101)", "note": "A film that we count as having left this phase is 0.24 J/m² lower in r²SCAN+rVV10. Its faces have over 11 μC/cm² of uncancelled charge. Any faces with which it leaves its phase are passed over, so its faces needn't be those that it has at other thicknesses."}, {"member": "polar orthorhombic (Pca2₁), (110)", "r²SCAN+rVV10": -0.84}, {"member": "tetragonal (P4₂/nmc), (100)", "note": "A film that we count as having left this phase is 0.36 J/m² lower in r²SCAN+rVV10. Any faces with which it leaves its phase are passed over, so its faces needn't be those that it has at other thicknesses.", "r²SCAN+rVV10": 3.92}, {"member": "tetragonal (P4₂/nmc), (112)", "note": "A film that we count as having left this phase is 0.21 J/m² lower in r²SCAN+rVV10. Any faces with which it leaves its phase are passed over, so its faces needn't be those that it has at other thicknesses.", "r²SCAN+rVV10": -0.94}]}, {"quantity": "the vacuum's level beside the polarisation's negative face, over that beside its positive one, in eV", "methods_and_checks": ["Single points, in VASP unless another code is named, on r²SCAN+rVV10 structures that the learned potential PET-MAD searched, at 0 K with static nuclei. One-shot HSE06 is HSE06's energy and levels on r²SCAN+rVV10's orbitals, without self-consistency. It hasn't been checked against measurements. A search with twice the effort, from another seed, found a lower form, by over 0.02 J/m², in 0 of 40 bare films that keep their phase. The largest gain was 0.00 J/m², or 0% of their mean surface energy. The records give the forms so found, but a film with no such start may have missed as much."], "members": [{"member": "polar orthorhombic (Pca2₁), (011)", "note": "It has left its phase, as it was cut.", "r²SCAN+rVV10": -0.01, "r²SCAN": -0.01, "PBEsol": -0.01, "LDA": -0.01}, {"member": "polar orthorhombic (Pca2₁), (101)", "note": "A film that we count as having left this phase is 0.24 J/m² lower in r²SCAN+rVV10. Its faces have over 11 μC/cm² of uncancelled charge. Any faces with which it leaves its phase are passed over, so its faces needn't be those that it has at other thicknesses.", "r²SCAN+rVV10": 1.18, "r²SCAN": 1.18, "PBEsol": 1.06, "LDA": 1.07}], "agreement": {"margin": 0.05, "all methods": {"on_each_member's_sign": {"agree": 1, "disagree": 0, "too_close_to_tell": 1}, "on_each_pair's_order": {"agree": 1, "disagree": 0}}, "r²SCAN against r²SCAN+rVV10": {"on_each_member's_sign": {"agree": 1, "disagree": 0, "too_close_to_tell": 1}, "on_each_pair's_order": {"agree": 1, "disagree": 0}, "mean_difference": 0.0, "mean_absolute_difference_as_percent_of_the_mean_size": 0.0, "mean_absolute_difference_in_changes_between_members_as_percent_of_their_mean_size": 0.0}, "PBEsol against r²SCAN+rVV10": {"on_each_member's_sign": {"agree": 1, "disagree": 0, "too_close_to_tell": 1}, "on_each_pair's_order": {"agree": 1, "disagree": 0}, "mean_difference": -0.06, "mean_absolute_difference_as_percent_of_the_mean_size": 10.1, "mean_absolute_difference_in_changes_between_members_as_percent_of_their_mean_size": 10.1}, "LDA against r²SCAN+rVV10": {"on_each_member's_sign": {"agree": 1, "disagree": 0, "too_close_to_tell": 1}, "on_each_pair's_order": {"agree": 1, "disagree": 0}, "mean_difference": -0.055, "mean_absolute_difference_as_percent_of_the_mean_size": 9.2, "mean_absolute_difference_in_changes_between_members_as_percent_of_their_mean_size": 9.2}}}, {"quantity": "the polar shift in the film's middle, as a percentage of the crystal's", "methods_and_checks": ["Single points, in VASP unless another code is named, on r²SCAN+rVV10 structures that the learned potential PET-MAD searched, at 0 K with static nuclei. One-shot HSE06 is HSE06's energy and levels on r²SCAN+rVV10's orbitals, without self-consistency. It hasn't been checked against measurements. A search with twice the effort, from another seed, found a lower form, by over 0.02 J/m², in 0 of 40 bare films that keep their phase. The largest gain was 0.00 J/m², or 0% of their mean surface energy. The records give the forms so found, but a film with no such start may have missed as much."], "members": [{"member": "polar orthorhombic (Pca2₁), (011)", "note": "It has left its phase, as it was cut."}, {"member": "polar orthorhombic (Pca2₁), (101)", "note": "A film that we count as having left this phase is 0.24 J/m² lower in r²SCAN+rVV10. Its faces have over 11 μC/cm² of uncancelled charge. Any faces with which it leaves its phase are passed over, so its faces needn't be those that it has at other thicknesses.", "r²SCAN+rVV10": 51.0}, {"member": "polar orthorhombic (Pca2₁), (110)", "r²SCAN+rVV10": 101.0}]}]}